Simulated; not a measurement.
{"formula": "Er6IrI10", "space_group": "P-1", "property": "band gap and magnetic moments under pressure", "method": {"name": "r²SCAN+rVV10, from cells of slightly less and more volume with the shape and atoms relaxed, at 0 K", "program": "our DFT code", "known_error": "In our tests of r²SCAN on nine mostly stiff crystals without moments, the gap's dE/d ln V was on average 1.0 eV from the measured one and its dE/dP 7 meV per GPa, though a soft crystal's error per GPa can be many times that, and those tests say nothing of a magnet's slopes; none of those tests used our PAW files with 4f in the core."}, "notes": ["With 4f held in the core, the band edges are those of the other electrons, and the real crystal may have a 4f level between them.", "The slopes leave out spin–orbit coupling, which can change them.", "The remaining notes are on the crystal's structure and ground state.", "Er is calculated as trivalent, with its 4f electrons held in the core, so their moment and levels are left out. Its PAW file is pslibrary's, regenerated with an added f projector that was set by agreement with VASP.", "The ground state's values with spin–orbit coupling are our DFT code's without it, plus the changes that VASP finds in r²SCAN, since our DFT code can't add it with our PAW files that hold 4f electrons in the core.", "r²SCAN+rVV10 can choose the wrong magnetic order, or give one to a crystal that really has none."], "caution": "Some of these results are doubtful; see the notes after them.", "values": {"gap_slope_with_pressure_meV_per_GPa": -28.7, "gap_slope_with_log_volume_eV": 0.64, "least_direct_gap_slope_with_log_volume_eV": 0.67, "log_moment_slope_with_log_volume": 0.25, "hydrostatic_bulk_modulus_GPa": 22.3}, "structure": {"cell": {"a": 7.543, "b": 9.436, "c": 9.523, "alpha": 107.67, "beta": 97.14, "gamma": 105.06}, "sites": [["Er", "2i", 0.0295, 0.7185, 0.9169], ["Er", "2i", 0.1139, 0.0403, 0.7551], ["Er", "2i", 0.3552, 0.1274, 0.168], ["Ir", "1a", 0, 0, 0], ["I", "2i", 0.0876, 0.3742, 0.8169], ["I", "2i", 0.211, 0.7333, 0.6446], ["I", "2i", 0.2691, 0.0918, 0.4682], ["I", "2i", 0.3597, 0.46, 0.2767], ["I", "2i", 0.451, 0.8106, 0.093]], "relaxed_in": "r²SCAN+rVV10", "starting_structure": "a calculated one from the Materials Project"}, "ground_state": {"method": "r²SCAN+rVV10", "program": "our DFT code", "energy_above_hull_meV_per_atom": 0, "band_gap_eV": 0.15, "band_gap_with_spin_orbit_eV": 0.17, "magnetic_order_without_4f_moments": "ferromagnetic", "kind_of_order_is_decided_in_this_method": false}, "notes_on_the_results": {"notes": ["With 1% less and more volume (steps of 0.01 in ln V), and the shape and atoms relaxed, in the same magnetic order, the pressure changes by +0.23 and −0.21 GPa, which is a bulk modulus of 22.3 GPa. Each 1% of volume changes a by 0.31%, b by 0.28% and c by 0.30%, and the angles too.", "The r²SCAN+rVV10 gap changes by −7 meV when squeezed and by +6 meV when stretched, so dE/d ln V is 0.64 eV and dE/dP is −28.7 meV per GPa.", "The least direct gap changes by −7 meV when squeezed and by +6 meV when stretched, so its dE/d ln V is 0.67 eV and its dE/dP is −29.9 meV per GPa.", "The integral of the spin density's size, which is 0.07 μB per atom, changes by −0.27% when squeezed and by +0.23% when stretched, so d ln m/d ln V is 0.25. The net moment doesn't change.", "A slope of under 1 eV in the volume is within the method's error, so even its sign is unsure.", "The remaining notes are on the crystal's structure and ground state.", "The magnetic order is undecided, since a rougher run with opposed spins, which are slight within the atomic spheres, ended near or below parallel spins and wasn't followed up.", "The ground state's band edges weren't searched for again with spin–orbit coupling, so its gap with that may be too wide.", "In r²SCAN+rVV10, a gap as narrow as this crystal's is often half the real one, or less."]}, "run_times": {"this_property": ["Our DFT code, r²SCAN+rVV10 relaxation in a fixed cell, 11 runs (17 atoms, 80 k-points, spin-polarised): from 71 s (1 step) to 4.7 min (5 steps) on 16 vCPUs (AMD EPYC), summing to 33 min.", "Our DFT code, r²SCAN+rVV10 single point with band energies, 3 runs (17 atoms, 80 k-points, spin-polarised): from 90 s to 1.8 min (both of those: bands at 155 k-points) on 16 vCPUs (AMD EPYC), summing to 5.0 min.", "Together these used 10 vCPU-hours."]}}